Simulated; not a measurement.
{"formula": "TlSr2Nb3O10", "space_group": "P4/mmm", "property": "relaxed structure and formation energy", "method": {"name": "r²SCAN", "program": "our DFT code", "known_error": "On oxides and halides in our tests, it missed measured formation enthalpies by 0.07 eV per atom and volumes by 1% on average. Its competing phases and elements may have used any of our builds. Put on one zero, their energies agreed within 0.13 meV per atom in nine of ten, but about one magnetic run in fifty ended in another state."}, "notes": ["A learned potential took the relaxation's first steps, and DFT finished it. No distortion of lower symmetry was looked for, except any that an order of spins or orbitals brings, so the crystal may be unstable against one.", "The values with spin–orbit coupling rest on a further run, with no atom moved. All the others leave it out. In our tests on six compounds, our DFT code and VASP differed by 0.01 eV per atom on average in the coupling's effect on the formation energy.", "The hull is built from a list of measured and predicted phases of these elements, in the same method. Most of those were relaxed by a learned potential and then loosely by DFT, which in a few left the potential's cell as it was.", "In our tests the cohesive energies of 22 transition metals missed by 0.4 eV per atom on average, and a compound carries its elements' errors in proportion.", "Without spin–orbit coupling, which lowers free atoms of Tl, Pb, Bi and Po, the cohesive energy is too high.", "A label such as Nb1 counts that element's sites, in the structure's order.", "Our list of phases has no other structure of this formula, so none was compared.", "The gap in r²SCAN is typically 20 to 30% too narrow, by our tests."], "structure": {"cell": {"a": 3.927, "c": 15.195}, "sites": [["Tl", "1a", 0, 0, 0], ["Sr", "2g", 0, 0, 0.3537], ["Nb", "1d", 0.5, 0.5, 0.5], ["Nb", "2h", 0.5, 0.5, 0.2122], ["O", "2e", 0, 0.5, 0.5], ["O", "2h", 0.5, 0.5, 0.0961], ["O", "2h", 0.5, 0.5, 0.3715], ["O", "4i", 0, 0.5, 0.2397]], "relaxed_in": "r²SCAN", "before_relaxation": {"source": "a calculated one, made by putting other elements into a structure from the Materials Project or the Crystallography Open Database and relaxing it with the learned potential PET-OMat", "space_group": "P4/mmm", "cell": {"a": 3.984, "c": 15.489}, "sites": [["Tl", "1a", 0, 0, 0], ["Sr", "2g", 0, 0, 0.3541], ["Nb", "1d", 0.5, 0.5, 0.5], ["Nb", "2h", 0.5, 0.5, 0.2145], ["O", "2e", 0, 0.5, 0.5], ["O", "2h", 0.5, 0.5, 0.0984], ["O", "2h", 0.5, 0.5, 0.3717], ["O", "4i", 0, 0.5, 0.2415]]}}, "values": {"formation_energy_eV_per_atom": -2.916, "energy_above_hull_meV_per_atom": 11, "cohesive_energy_eV_per_atom": 6.25, "band_gap_eV": 1.96, "gap_is_direct": false, "least_direct_gap_eV": 2.34, "density_g_per_cm3": 5.8, "volume_Å3_per_atom": 14.65, "magnetic_order": "none", "formation_energy_with_spin_orbit_eV_per_atom": -2.904, "band_gap_with_spin_orbit_eV": 1.96, "least_direct_gap_with_spin_orbit_eV": 2.33, "dimensions_of_bonding": 3, "is_polar": false, "nearest_neighbours_Å": {"Nb–O": 1.76, "Sr–O": 2.62, "Tl–O": 3.14}, "neighbours": {"Tl": "8 O at 3.14 Å [distorted TlO₈ cube]", "Sr": "12 O (4 at 2.62, 4 at 2.79 and 4 at 2.97 Å) [SrO₁₂ cuboctahedron]", "Nb1": "6 O (2 at 1.95 and 4 at 1.96 Å) [NbO₆ octahedron]", "Nb2": "6 O (1 at 1.76, 4 at 2.01 and 1 at 2.42 Å) [NbO₆ octahedron, uneven bonds, angles 78 to 102°]", "O1": "2 Nb at 1.96 Å (180° apart) and 4 Sr at 2.97 Å", "O2": "1 Nb at 1.76 Å and 4 Tl at 3.14 Å", "O3": "2 Nb at 1.95 and 2.42 Å (180° apart) and 4 Sr at 2.79 Å", "O4": "2 Nb at 2.01 Å (156° apart) and 2 Sr at 2.62 Å"}, "shortest_distances_of_other_pairs_Å": {"Sr–Nb": 3.51, "Tl–Tl": 3.93, "Sr–Sr": 3.93, "Nb–Nb": 3.93}, "lowest_mixture_of_other_formulas": [{"formula": "Sr2Nb2O7", "space_group": "Cmc2_1", "share_of_atoms": 0.458, "formation_energy_eV_per_atom": -3.201, "structure_is_from": "the Materials Project"}, {"formula": "SrNb2O6", "space_group": "P2_1/c", "share_of_atoms": 0.375, "formation_energy_eV_per_atom": -3.131, "structure_is_from": "the Materials Project"}, {"formula": "Tl3NbO4", "space_group": "Imm2", "share_of_atoms": 0.167, "formation_energy_eV_per_atom": -1.718, "structure_is_by_analogy": true}], "energy_above_that_mixture_meV_per_atom": 11}, "notes_on_the_results": {"notes": ["Through its 8 O, Tl shares faces with 4 Tl, edges with 4 Tl, and corners with 8 Nb. Through its 12 O, Sr shares faces with 5 Sr and 8 Nb, and corners with 8 Sr. Through its 6 O, Nb1 shares faces with 8 Sr, and corners with 6 Nb (Nb–O–Nb 180°). Through its 6 O, Nb2 shares faces with 4 Sr, and corners with 4 Tl and 5 Nb (Nb–O–Nb 156 to 180°).", "The formation energy is relative to hcp Tl, fcc Sr (ferromagnetic in r²SCAN, unlike the real metal; the moments lower that metal by about 8 meV per Sr atom), bcc Nb and O₂ molecules.", "No moments survive from a start with parallel spins.", "The band gap is indirect, from R to Γ. The least direct gap lies at Z."]}, "run_times": {"relaxation_and_ground_state": ["The learned potential PET-MAD, first guess at the structure, which DFT may not use (16 atoms): 13 s on 4 vCPUs (AMD EPYC).", "Our DFT code, r²SCAN single point, 2 runs (16 atoms): 9 s (36 k-points, spin-polarised) and 13 s (32 k-points) on 4 vCPUs (Intel Xeon).", "Our DFT code, r²SCAN relaxation, 2 runs (16 atoms): 23 s (196 k-points, 2 steps) and 32 s (36 k-points, 8 steps) on 4 vCPUs (Intel Xeon).", "Our DFT code, r²SCAN single point with band energies, 2 runs (16 atoms, 36 k-points): 10 s (bands at 41 k-points) and 12 s (bands at 13 k-points) on 4 vCPUs (Intel Xeon).", "Our DFT code, r²SCAN+SOC single point with band energies (16 atoms, 32 k-points, bands at 9 k-points): 16 s on 4 vCPUs (Intel Xeon 6975P-C).", "Together these used 8.5 vCPU-minutes."]}}